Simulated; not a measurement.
{"formula": "MoP3O9", "space_group": "Cc", "property": "relaxed structure and formation energy", "method": {"name": "r²SCAN+U (U = 2.7 eV on Mo)", "program": "dft", "known_error": "On oxides and halides with a U in our tests, it missed measured formation enthalpies by 0.03 eV per atom and volumes by 1% on average. Its competing phases and elements may have used one too. Put on one zero, their energies agreed within 0.13 meV per atom in nine of ten, but about one magnetic run in fifty ended in another state."}, "notes": ["A learned potential took the relaxation's first steps, and DFT finished it. No distortion of lower symmetry was looked for, except any that an order of spins or orbitals brings, so the crystal may be unstable against one.", "The hull is built from a list of measured and predicted phases of these elements, in the same method. Most of those were relaxed by a learned potential and then loosely by DFT, which in a few left the potential's cell as it was.", "The energies of the metals with a U, and of O₂, F₂ and Cl₂, each have a shift that is fitted to measured formation enthalpies.", "A label such as Mo1 counts that element's sites, in the structure's order.", "The formation energy is relative to Mo's fitted energy, black P (measured enthalpies usually start from red P or else from white P, which lies higher) and O₂'s fitted energy.", "Our list of phases has no other structure of this formula, so none was compared.", "The gap in r²SCAN+U may be too narrow, but a U on Mo or W can also open a gap in a crystal that is really a metal.", "r²SCAN+U can choose the wrong magnetic order, or give one to a crystal that really has none."], "caution": "Some of these results are doubtful; see the notes after them.", "values": {"formation_energy_eV_per_atom": -2.367, "energy_above_hull_meV_per_atom": 0, "band_gap_eV": 4.53, "gap_is_direct": false, "least_direct_gap_eV": 4.61, "density_g_per_cm3": 3.24, "volume_Å3_per_atom": 13.12, "magnetic_order": "ferrimagnetic", "kind_of_order_is_decided_in_this_method": false, "net_moment_μB_per_formula_unit": 0.0, "dimensions_of_bonding": 3, "is_polar": true, "nearest_neighbours_Å": {"P–O": 1.48, "Mo–O": 2.08}, "neighbours": {"Mo1, Mo2 and Mo3": "6 O at 2.08 to 2.13 Å [MoO₆ octahedron, angles 83 to 97°]", "P1, P2, P3, P4, P5, P6, P7, P8 and P9": "4 O at 1.48 to 1.61 Å", "O1, O2, O3, O4, O5, O6, O7, O8, O9, O19, O20, O21, O22, O23, O24, O25, O26 and O27": "1 P at 1.48 to 1.49 Å and 1 Mo at 2.08 to 2.13 Å (P–O–Mo 132 to 157°)", "O10, O11, O12, O13, O14, O15, O16, O17 and O18": "2 P at 1.58 to 1.61 Å (135 to 149° apart)"}, "lowest_mixture_of_other_formulas": [{"formula": "Mo4(P4O13)(PO4)(P2O7)", "space_group": "P-1", "share_of_atoms": 0.673, "formation_energy_eV_per_atom": -2.33, "structure_is_from": "the Materials Project"}, {"formula": "P2O5", "space_group": "Pnma", "share_of_atoms": 0.323, "formation_energy_eV_per_atom": -2.224, "structure_is_from": "the Materials Project"}, {"formula": "P", "share_of_atoms": 0.004}], "energy_above_that_mixture_meV_per_atom": -80}, "measured": ["Measured at an unlisted temperature: a = 13.468 Å, b = 19.515 Å, c = 9.609 Å and β = 127.25° (Watson et al., Journal of Solid State Chemistry, 1994; COD 1001602). The relaxed volume is 1.8% larger. In the measured cell, the relaxed fractional coordinates put every atom within 0.07 Å of its measured place.", "Measured: volume 12.89 Å³/atom (diffraction)."], "structure": {"cell": {"a": 13.539, "b": 19.635, "c": 9.664, "beta": 127.17}, "sites": [["Mo", "4a", 0, 0.0785, 0], ["Mo", "4a", 0.0027, 0.4108, 0.0023], ["Mo", "4a", 0.4809, 0.2563, 0.9654], ["P", "4a", 0.1342, 0.195, 0.3069], ["P", "4a", 0.1359, 0.1362, 0.8156], ["P", "4a", 0.1475, 0.4734, 0.8365], ["P", "4a", 0.2237, 0.3587, 0.7058], ["P", "4a", 0.253, 0.3096, 0.2576], ["P", "4a", 0.2663, 0.0241, 0.7766], ["P", "4a", 0.3445, 0.1376, 0.6524], ["P", "4a", 0.3482, 0.1979, 0.1508], ["P", "4a", 0.3573, 0.4687, 0.6729], ["O", "4a", 0.0244, 0.2134, 0.2991], ["O", "4a", 0.0384, 0.107, 0.8247], ["O", "4a", 0.0501, 0.465, 0.8616], ["O", "4a", 0.0949, 0.1678, 0.649], ["O", "4a", 0.1073, 0.1637, 0.1469], ["O", "4a", 0.1291, 0.3125, 0.5661], ["O", "4a", 0.1331, 0.469, 0.2258], ["O", "4a", 0.1352, 0.3314, 0.0902], ["O", "4a", 0.1518, 0.0089, 0.1276], ["O", "4a", 0.1569, 0.4037, 0.7632], ["O", "4a", 0.2173, 0.1438, 0.4636], ["O", "4a", 0.2164, 0.1903, 0.9672], ["O", "4a", 0.2253, 0.258, 0.3593], ["O", "4a", 0.2375, 0.0799, 0.8673], ["O", "4a", 0.2571, 0.41, 0.6109], ["O", "4a", 0.2802, 0.4769, 0.0212], ["O", "4a", 0.3283, 0.0642, 0.7041], ["O", "4a", 0.3313, 0.2677, 0.2154], ["O", "4a", 0.338, 0.3298, 0.8652], ["O", "4a", 0.3379, 0.3622, 0.3852], ["O", "4a", 0.35, 0.1893, 0.7696], ["O", "4a", 0.3646, 0.0179, 0.4255], ["O", "4a", 0.3682, 0.1419, 0.2689], ["O", "4a", 0.3888, 0.497, 0.8382], ["O", "4a", 0.4468, 0.2097, 0.1295], ["O", "4a", 0.4503, 0.1369, 0.6436], ["O", "4a", 0.4641, 0.4453, 0.6781]], "relaxed_in": "r²SCAN+U (U = 2.7 eV on Mo)", "before_relaxation": {"source": "a measured one from the Crystallography Open Database", "space_group": "Cc", "cell": {"a": 13.468, "b": 19.515, "c": 9.609, "beta": 127.25}, "sites": [["Mo", "4a", 0, 0.079, 0], ["Mo", "4a", 0.003, 0.4113, 0.0023], ["Mo", "4a", 0.4805, 0.2558, 0.9656], ["P", "4a", 0.1326, 0.196, 0.3055], ["P", "4a", 0.1346, 0.136, 0.8141], ["P", "4a", 0.1478, 0.4734, 0.837], ["P", "4a", 0.224, 0.3581, 0.7064], ["P", "4a", 0.252, 0.3102, 0.2555], ["P", "4a", 0.2659, 0.0235, 0.775], ["P", "4a", 0.344, 0.1371, 0.6508], ["P", "4a", 0.3483, 0.1976, 0.151], ["P", "4a", 0.3592, 0.4681, 0.6744], ["O", "4a", 0.0224, 0.2136, 0.2976], ["O", "4a", 0.0362, 0.1073, 0.823], ["O", "4a", 0.0501, 0.4649, 0.8624], ["O", "4a", 0.0926, 0.1682, 0.647], ["O", "4a", 0.1043, 0.1649, 0.1444], ["O", "4a", 0.1278, 0.3123, 0.5649], ["O", "4a", 0.1321, 0.4691, 0.2246], ["O", "4a", 0.1346, 0.3326, 0.087], ["O", "4a", 0.1528, 0.012, 0.1281], ["O", "4a", 0.1582, 0.4038, 0.7638], ["O", "4a", 0.2165, 0.1452, 0.4621], ["O", "4a", 0.2163, 0.1896, 0.9671], ["O", "4a", 0.2226, 0.2602, 0.3564], ["O", "4a", 0.2354, 0.079, 0.8629], ["O", "4a", 0.2585, 0.4099, 0.6112], ["O", "4a", 0.281, 0.4772, 0.0224], ["O", "4a", 0.3251, 0.0634, 0.6972], ["O", "4a", 0.3303, 0.2674, 0.2142], ["O", "4a", 0.3382, 0.3282, 0.8646], ["O", "4a", 0.3379, 0.363, 0.383], ["O", "4a", 0.352, 0.1881, 0.7717], ["O", "4a", 0.367, 0.0172, 0.4253], ["O", "4a", 0.3702, 0.1417, 0.2703], ["O", "4a", 0.3906, 0.4968, 0.8402], ["O", "4a", 0.4462, 0.2105, 0.128], ["O", "4a", 0.4491, 0.1362, 0.6401], ["O", "4a", 0.4659, 0.4443, 0.6775]]}}, "notes_on_the_results": {"notes": ["The lowest orders that were compared lie within 1 meV per magnetic atom of each other, so in this method the crystal would order only below about 10 K, if at all, unless other pairs of spins couple more strongly.", "Through its 6 O, each Mo shares corners with 6 P. Through its 4 O, each P shares corners with 2 Mo and 2 P (P–O–P 135 to 149°).", "The relaxed crystal is itself among the listed phases, one from the Materials Project, and the Materials Project or the COD lists a sample in its space group.", "The magnetic order is undecided, since the lowest states are too close to rank with confidence. Its opposed Mo moments are equal, as in an antiferromagnet, and it counts as ferrimagnetic only because no symmetry relates their sites.", "Occupations of the d shells' natural orbitals, out of 1 for each spin, with U = 2.7 eV on Mo: Mo1, majority 0.98 × 3, 0.26, 0.24 and minority 0.23, 0.22, 0.09, 0.08, 0.07; Mo2, majority 0.98 × 3, 0.26, 0.25 and minority 0.23, 0.22, 0.09, 0.08 × 2; Mo3, majority 0.98 × 3, 0.25 × 2 and minority 0.22 × 2, 0.09, 0.08 × 2.", "The band gap runs from the top of the valence bands at the zone-boundary point k = (0.5, 0.5, 0) in the spin of the negative moments to the bottom of the conduction bands at the zone-boundary point k = (0.5, 0.5, −0.5) in the other. The least direct gap within one spin lies at Γ. Here k is in the reciprocal axes of the conventional cell."]}, "run_times": {"relaxation_and_ground_state": ["The learned potential PET-MAD, first guess at the structure, which DFT may not use (78 atoms): 39 s on 4 vCPUs (AMD EPYC).", "r²SCAN+U single point, 35 runs: from 26 s (78 atoms, 12 k-points, spin-polarised, light settings) to 5.4 min (156 atoms, 20 k-points, spin-polarised) on 16 vCPUs (AMD EPYC), summing to 34 min.", "r²SCAN+U relaxation (78 atoms, 12 k-points, spin-polarised, 7 steps): 88 s on 16 vCPUs (AMD EPYC).", "r²SCAN+U single point with band energies, 2 runs (78 atoms, 40 k-points, spin-polarised): 6.8 min (bands at 52 k-points) and 8.0 min (bands at 79 k-points) on 16 vCPUs (AMD EPYC).", "Together these used 14 vCPU-hours."]}}